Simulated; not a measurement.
{"formula": "Mg3Sb2", "space_group": "P-3m1", "property": "an insulator's quasiparticle gap, as photoemission measures it", "method": {"name": "G₀W₀, starting from the crystal as relaxed in r²SCAN+rVV10", "program": "dft", "settings": {"start": "PBE"}, "as_run": ["G₀W₀ from PBE, by the DFT code, on the structure that r²SCAN+rVV10 relaxed in the DFT code, with the screening's full dependence on frequency and without spin–orbit coupling or phonons."], "by_quantity": ["band gap, least direct gap: G₀W₀ from PBE"], "in_general": "One step of many-body perturbation theory corrects a starting functional's band edges for screened exchange and correlation. Excitons, phonons and spin–orbit coupling, which usually lower absorption edges, are left out. Started from r²SCAN it averaged 0.1 eV above 24 simple solids' measured gaps, and started from HSE06 0.3, scattering by 0.2. From r²SCAN, shallow filled d levels left gaps too narrow, by 1.4 eV in CuCl and 0.5 in ZnO, probably partly because our basis is incomplete. The DFT code calculates the quasiparticle levels. Our own scripts extrapolate them in plane waves and k-points, interpolate the corrections onto the crystal's denser bands, and for heavy atoms may estimate spin–orbit coupling from its effect in r²SCAN.", "caveats": ["One step of GW depends on its start. From PBE it usually leaves gaps too narrow, most with shallow filled d levels, or where it more than doubles PBE's gap."]}, "notes": ["G₀W₀ from PBE, by the DFT code, on the structure that r²SCAN+rVV10 relaxed in the DFT code, with the screening's full dependence on frequency and without spin–orbit coupling or phonons."], "caution": "Some of these results are doubtful; see the notes after them.", "structure": {"cell": {"a": 4.554, "c": 7.216}, "sites": [["Mg", "1a", 0, 0, 0], ["Mg", "2d", "1/3", "2/3", 0.3666], ["Sb", "2d", "1/3", "2/3", 0.7721]], "relaxed_in": "r²SCAN+rVV10", "starting_structure": "a measured one from the Crystallography Open Database"}, "values": {"band_gap_by_G₀W₀_from_PBE_in_eV": 0.74, "least_direct_gap_by_G₀W₀_from_PBE_in_eV": 1.81, "excess_of_the_least_direct_gap_over_the_band_gap_by_G₀W₀_from_PBE_in_eV": 1.07}, "notes_on_the_results": {"notes": ["Band gap by G₀W₀: 0.74 eV, indirect, from Γ to a point near k = (0.44, 0, 0.33). The least direct gap is 1.81 eV, at Γ. In r²SCAN+rVV10 the conduction-band bottom lies elsewhere, at K. G₀W₀ puts the band there 0.13 eV above its own bottom. Here k is in the reciprocal axes of the conventional cell.", "In PBE, G₀W₀'s two edge states lie 0.16 eV apart. With bare exact exchange in place of PBE's exchange and correlation they would lie 4.3 eV apart, so screening takes back 3.5 eV. The quasiparticles' weights Z are 0.76 at the top and 0.77 at the bottom.", "Convergence: 108 k-points, with the screening and the empty bands cut off at 100 eV, give an unconverged 0.62 eV. Extrapolating the mesh, from 72 and 108 points, changes that by +0.03 eV. Extrapolating the basis, by runs with harder PAW files and cutoffs of up to 260 eV on a coarser mesh, and by a remainder that is fitted to higher cutoffs in small cells, changes it by +0.09 eV. An edge lies between the mesh's points, where the correction is interpolated. The numerical error is about ±0.10 eV, mostly from interpolating between the mesh's k-points.", "So narrow a gap in PBE screens too strongly, and one step of GW from it is unreliable. Spin–orbit coupling narrows r²SCAN's gap by 0.12 eV."], "on_the_method": {"caveats": ["So narrow a gap in PBE screens too strongly, and one step of GW from it is unreliable.", "An edge lies between the mesh's points, where the correction is interpolated. The numerical error is about ±0.10 eV, mostly from interpolating between the mesh's k-points."], "uncertainty_of_the_calculation": {"band gap": "0.1 eV"}}}, "run_times": {"this_calculation": ["G₀W₀@PBE quasiparticle energies with their ground state, 5 runs (5 atoms): from 7 s (9 k-points, 324 bands, 100 eV screening cutoff) to 2.4 min (9 k-points, 1,270 bands, 260 eV screening cutoff) on 4 vCPUs (AMD EPYC), summing to 5.2 min.", "G₀W₀@PBE quasiparticle energies with their ground state (5 atoms, 108 k-points, 324 bands, 100 eV screening cutoff): 2.0 min on 16 vCPUs (AMD EPYC).", "r²SCAN+rVV10 single point with band energies (5 atoms, 240 k-points, bands at 25 k-points): 4 s on 4 vCPUs (AMD EPYC).", "r²SCAN single point, 2 runs (5 atoms): 3 s (100 k-points) and 4 s (320 k-points) on 4 vCPUs (AMD EPYC).", "r²SCAN single point with band energies, 4 runs (5 atoms, 240 k-points): from 4 s (bands at 12 k-points) to 7 s (bands at 118 k-points) on 4 vCPUs (AMD EPYC), summing to 21 s.", "r²SCAN+SOC single point with band energies (5 atoms, 144 k-points, with a search for the band edges over many further k-points): 5 s on 16 vCPUs (AMD EPYC).", "Together these used 57 vCPU-minutes."]}}